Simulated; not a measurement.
{"formula": "MgV3O6", "space_group": "P1", "property": "effective masses", "method": {"name": "r²SCAN+U without spin–orbit coupling or phonons, as the bare bands' conductivity masses, averaged over each edge's carriers at 300 K", "program": "The DFT code and BoltzTraP2 26.3.1"}, "notes": ["A carrier's mass is the harmonic mean over directions.", "The distance to the next band is the least at one k-point, among the states within 0.1 eV of the edge.", "A density-of-states mass is that of one band with both spins which would hold as many carriers.", "The moments are held in their order, which a real crystal may have lost at 300 K. Another order, even of nearly the same energy, can halve or double a heavy mass.", "These masses can depend strongly on the U, and with the same U two codes differed by a quarter in one of our tests. Real carriers in such a crystal may hop as small polarons, which are left out.", "Coordinates of k are in the reciprocal axes of the conventional cell.", "The remaining notes are on the crystal's structure and ground state.", "In our tests on oxides, the gap in r²SCAN with a U missed measured ones by 0.5 eV on average, and was about as often too wide as too narrow.", "r²SCAN+U can choose the wrong magnetic order, or give one to a crystal that really has none."], "caution": "Some of these results are doubtful; see the notes after them.", "structure": {"cell": {"a": 5.068, "b": 4.995, "c": 5.375, "alpha": 105.96, "beta": 104.71, "gamma": 111.2}, "sites": [["Mg", "1a", 0, 0, 0], ["V", "1a", 0.4508, 0.5509, 0.5042], ["V", "1a", 0.6522, 0.3981, 0.9883], ["V", "1a", 0.8286, 0.2012, 0.4721], ["O", "1a", 0.0233, 0.4011, 0.2527], ["O", "1a", 0.2758, 0.3349, 0.6969], ["O", "1a", 0.4467, 0.2172, 0.2246], ["O", "1a", 0.6277, 0.9773, 0.6977], ["O", "1a", 0.746, 0.8005, 0.222], ["O", "1a", 0.8384, 0.5692, 0.7342]], "relaxed_in": "r²SCAN+U (U = 1 eV on V)", "starting_structure": "a calculated one from the Materials Project"}, "values": {"electron_mass_mₑ": 4.7, "electron_masses_by_direction_mₑ": {"at 7° from the normal to the ac plane": 2.1, "at 42° from the normal to the ab plane": 7.7, "at 34° from a": 29}, "electron_density_of_states_mass_mₑ": 3.9, "effective_density_of_conduction_states_at_300_K_per_cm3": 2e+20, "conduction_bottom_at": "zone-boundary point k = (0.5, 0, −0.5)", "distance_to_the_next_conduction_band_of_its_spin_eV": 0.42, "distance_to_the_conduction_bottom_of_the_other_spin_eV": 1.07, "hole_mass_mₑ": 4.6, "hole_masses_by_direction_mₑ": {"at 32° from the normal to the ab plane": 2.1, "at 24° from a": 9.5, "at 35° from c": 13}, "hole_density_of_states_mass_mₑ": 5.6, "effective_density_of_valence_states_at_300_K_per_cm3": 3.3e+20, "valence_top_at": "near k = (0.2, 0.34, −0.05)", "distance_to_the_next_valence_band_of_its_spin_eV": 0.2, "distance_to_the_valence_top_of_the_other_spin_eV": 2.47}, "ground_state": {"method": "r²SCAN+U", "program": "dft", "energy_above_hull_meV_per_atom": 95, "magnetic_order": "ferromagnetic"}, "notes_on_the_results": {"notes": ["HSE06 puts the valence top at zone-boundary point k = (0, 0.5, 0), so the holes' masses may differ from these.", "The gap of these bands, 0.43 eV, is well under HSE06's, 1.72, but HSE06 can overstate the gaps of such compounds, so either may be the nearer.", "The real crystal may be a metal, without these band edges.", "The remaining notes are on the crystal's structure and ground state.", "Another structure of this formula, one from the Materials Project in space group P1 too but with its atoms arranged differently, lies 17 meV per atom below the crystal."], "on_the_method": {"known_error": "We have no test on magnets or on bands as narrow as its electrons' and holes', whose masses depend strongly on the functional and the U, and whose real carriers often hop as small polarons."}}, "run_times": {"this_property": ["r²SCAN+U single point with band energies, 6 runs (10 atoms, 8×8×8 k-mesh, spin-polarised): from 26 s (bands at 20 k-points) to 43 s (bands at 320 k-points) on 16 vCPUs (AMD EPYC), summing to 3.5 min.", "BoltzTraP2, band interpolation and Boltzmann transport (10 atoms, 5 bands, 521 irreducible k-points): 15 s on 4 vCPUs (Intel Xeon).", "Together these used 57 vCPU-minutes."]}}